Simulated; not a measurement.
{"formula": "K3AuO", "space_group": "Pm-3m", "property": "surface energy and band edges", "of": {"face": "(1 1 0)", "termination": "half a plane of K, with KAuO at 1.83 Å beneath it as cut"}, "method": {"name": "r²SCAN+rVV10 on a slab, with HSE06 for the band edges that are marked so", "program": "dft", "known_error": "In our tests on ten faces, ionisation energies were on average 0.4 eV off in HSE06 and 0.8 in r²SCAN, and up to 1.1 and 1.7 too low (MgO), and seven faces' affinities 0.3 and 0.4 eV off on average, and up to 0.9 and 1.2; the surface energy is untested."}, "notes": ["The cut leaves half of one plane on each side, and a face that ends in a whole plane can have very different values.", "The cut breaks 15.8 K–Au (3.66 Å) and 5.3 K–O (2.59 Å) bonds per nm², for the two new faces together.", "The slab is bare and stoichiometric. A learned potential (PET-OMat) chose its cut and starting positions, from which r²SCAN+rVV10 relaxed it, with its middle held. A reconstruction may have been missed.", "The values leave out spin–orbit coupling."], "caution": "Some of these results are doubtful; see the notes after them.", "structure": {"cell": {"a": 5.177}, "sites": [["K", "3c", 0, 0.5, 0.5], ["Au", "1a", 0, 0, 0], ["O", "1b", 0.5, 0.5, 0.5]], "relaxed_in": "r²SCAN+rVV10", "starting_structure": "a measured one from the Crystallography Open Database", "slab": {"atoms": 30, "thickness_A": 22.0, "surface_cell": {"a": 5.18, "b": 7.32, "gamma": 90.0}}}, "values": {"surface_energy_J_per_m2": 0.39, "ionisation_energy_eV": 1.77, "electron_affinity_eV": 1.13, "ionisation_energy_hse06_eV": 2.24, "electron_affinity_hse06_eV": 0.79, "gap_at_face_eV": 0.64, "tensile_surface_stress_averaged_over_directions_N_per_m": 0.3, "outer_atoms_move_out_from_slab_middle_A": {"K": -0.49}}, "ground_state": {"method": "r²SCAN+rVV10", "program": "dft", "energy_above_hull_meV_per_atom": 31, "magnetic_order": "none"}, "notes_on_the_results": {"notes": ["The ionisation energy lies outside the usual range, so it may be wrong.", "The remaining notes are on the crystal's structure and ground state.", "Learned potentials relaxed some other structures of this formula and put them higher, and DFT didn't calculate them, so one may still be lower.", "In our tests on compounds of Rh, Ir, Pd, Pt or Au with oxygen or a halogen, so narrow a gap in r²SCAN+rVV10 was typically 45 to 65% narrower than HSE06's, which may itself be too wide."]}, "run_times": {"this_property": ["The learned potential PET-OMat, first guess at the structure, which DFT may not use (5 atoms): 11 s on 4 vCPUs (AMD EPYC).", "The learned potential PET-OMat, screening and relaxations of candidate slabs, 3 runs (at most 128 atoms): from 41 s (1 face) to 2.5 min (7 faces) on 16 vCPUs, summing to 5.4 min.", "r²SCAN+rVV10 single point, 12 runs: from 7 s (5 atoms, 252 k-points) to 57 s (30 atoms, 8 k-points, cell with vacuum) on 4 vCPUs, summing to 5.5 min.", "r²SCAN+rVV10 single point, 12 runs (cell with vacuum): from 16 s (20 atoms, 24 k-points) to 98 s (45 atoms, 55 k-points) on 16 vCPUs, summing to 8.6 min.", "r²SCAN+rVV10 relaxation in a fixed cell, 10 runs (cell with vacuum): from 12 s (15 atoms, 25 k-points, 4 steps) to 1.7 min (90 atoms, 6 k-points, 5 steps) on 16 vCPUs (AMD EPYC), summing to 7.9 min.", "r²SCAN+rVV10 single point with band energies, 5 runs (cell with vacuum): from 18 s (20 atoms, 36 k-points, bands at 17 k-points) to 3.1 min (90 atoms, 9 k-points, bands at 12 k-points) on 16 vCPUs (AMD EPYC), summing to 6.7 min.", "r²SCAN+rVV10 single point with band energies, 2 runs (5 atoms, bands at 1 k-point): 5 s (108 k-points) and 5 s (128 k-points) on 4 vCPUs (Intel Xeon).", "HSE06 single point with band energies (5 atoms, 108 k-points, bands at 1 k-point): 14 s on 16 vCPUs (AMD EPYC).", "HSE06 single point, 5 runs (cell with vacuum): from 31 s (15 atoms, 16 k-points) to 2.9 min (60 atoms, 4 k-points) on 16 vCPUs (AMD EPYC), summing to 8.0 min.", "Together these used 10 vCPU-hours.", "These runs were for 5 cuts of its faces together."]}}